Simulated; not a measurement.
{"formula": "SrLa3Sb3", "space_group": "P2_13", "property": "relaxed structure and formation energy", "method": {"name": "r²SCAN+rVV10", "program": "dft", "known_error": "On compounds with a large volume per atom in our tests, it missed measured formation enthalpies by 0.06 eV per atom and volumes by 1.7% on average. Its competing phases and elements may have used any of our builds. Put on one zero, their energies agreed within 0.13 meV per atom in nine of ten, but about one magnetic run in fifty ended in another state."}, "notes": ["A learned potential took the relaxation's first steps, and DFT finished it. No distortion of lower symmetry was looked for, except any that an order of spins or orbitals brings, so the crystal may be unstable against one.", "The values with spin–orbit coupling rest on a further run, with no atom moved and the spins started along c. All the others leave it out.", "The hull is built from a list of measured and predicted phases of these elements, in the same method. Most of those were relaxed by a learned potential and then loosely by DFT, which in a few left the potential's cell as it was.", "The states at the Fermi level are averaged over about 0.1 eV.", "A label such as La1 counts that element's sites, in the structure's order.", "Our list of phases has no other structure of this formula, so none was compared."], "caution": "Some of these results are doubtful; see the notes after them.", "values": {"formation_energy_eV_per_atom": -1.314, "energy_above_hull_meV_per_atom": 32, "cohesive_energy_eV_per_atom": 4.6, "band_gap_eV": 0.0, "states_at_fermi_level_per_eV_per_atom": 0.65, "unenhanced_sommerfeld_coefficient_mJ_per_K2_per_mol_of_atoms": 1.52, "density_g_per_cm3": 6.22, "volume_Å3_per_atom": 33.16, "magnetic_order": "ferromagnetic", "kind_of_order_is_decided_in_this_method": true, "net_moment_μB_per_formula_unit": 1.88, "formation_energy_with_spin_orbit_eV_per_atom": -1.317, "band_gap_with_spin_orbit_eV": 0.0, "states_at_fermi_level_with_spin_orbit_per_eV_per_atom": 0.65, "dimensions_of_bonding": 3, "is_polar": false, "nearest_neighbours_Å": {"La–Sb": 3.22, "Sr–Sb": 3.27}, "neighbours": {"Sr": "6 Sb (3 at 3.27 and 3 at 3.52 Å) and 3 La at 3.76 Å", "La1": "6 Sb (3 at 3.25 and 3 at 3.50 Å) and 3 La at 3.76 Å", "La2": "6 Sb (3 at 3.25 and 3 at 3.49 Å) and 3 La at 3.76 Å", "La3": "6 Sb (3 at 3.22 and 3 at 3.54 Å) and 3 Sr at 3.76 Å", "Sb": "6 La at 3.22 to 3.54 Å and 2 Sr at 3.27 and 3.52 Å"}, "lowest_mixture_of_other_formulas": [{"formula": "La4Sb3", "space_group": "I-43d", "share_of_atoms": 0.667, "formation_energy_eV_per_atom": -1.338, "structure_is_from": "the Materials Project"}, {"formula": "Sr3LaSb3", "space_group": "Cc", "share_of_atoms": 0.333, "formation_energy_eV_per_atom": -1.364, "structure_is_by_analogy": true}], "energy_above_that_mixture_meV_per_atom": 32}, "structure": {"cell": {"a": 9.756}, "sites": [["Sr", "4a", 0.3197, 0.3197, 0.3197], ["La", "4a", 0.0709, 0.0709, 0.0709], ["La", "4a", 0.5708, 0.5708, 0.5708], ["La", "4a", 0.8219, 0.8219, 0.8219], ["Sb", "12b", 0.0035, 0.7493, 0.127]], "relaxed_in": "r²SCAN+rVV10", "before_relaxation": {"source": "a calculated one from the Alexandria database", "space_group": "P2_13", "cell": {"a": 9.778}, "sites": [["Sr", "4a", 0.3201, 0.3201, 0.3201], ["La", "4a", 0.0708, 0.0708, 0.0708], ["La", "4a", 0.5699, 0.5699, 0.5699], ["La", "4a", 0.822, 0.822, 0.822], ["Sb", "12b", 0.0036, 0.7497, 0.1281]]}}, "notes_on_the_results": {"notes": ["The formation energy is relative to fcc Sr (ferromagnetic in r²SCAN+rVV10, unlike the real metal; the moments lower that metal by about 8 meV per Sr atom), double hcp La and rhombohedral Sb.", "DFT often gives a metal weak moments that the real one lacks, so this one's may not be real."]}, "run_times": {"relaxation_and_ground_state": ["The learned potential PET-MAD, first guess at the structure, which DFT may not use (28 atoms): 14 s on 4 vCPUs (AMD EPYC).", "r²SCAN+rVV10 single point, 14 runs: from 28 s (28 atoms, 54 k-points, light settings) to 5.6 min (28 atoms, 54 k-points, spin-polarised, light settings) on 16 vCPUs (Intel Xeon), summing to 30 min.", "r²SCAN+rVV10 relaxation, 2 runs (28 atoms, 4 steps): 64 s (5×5×5 k-mesh) and 65 s (54 k-points, spin-polarised) on 16 vCPUs (Intel Xeon).", "r²SCAN+rVV10 single point with band energies, 2 runs (28 atoms, 5×5×5 k-mesh, spin-polarised): 77 s (bands at 2 k-points) and 2.1 min (bands at 32 k-points) on 16 vCPUs (Intel Xeon).", "r²SCAN+rVV10 single point with density of states (28 atoms, 3×3×3 k-mesh, 6×6×6 k-mesh for the density of states, spin-polarised): 75 s on 16 vCPUs (Intel Xeon).", "r²SCAN+rVV10+SOC single point with density of states (28 atoms, 3×3×3 k-mesh, 6×6×6 k-mesh for the density of states): 9.3 min on 16 vCPUs (Intel Xeon).", "Together these used 12 vCPU-hours."]}}